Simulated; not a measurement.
{"formula": "Ca2AsP", "space_group": "P3m1", "property": "band gap", "method": {"name": "HSE06, without phonons or spin–orbit coupling, but for the values that name the coupling", "program": "dft", "known_error": "In our tests on 27 semiconductors to which it gave under 1 eV, HSE06 missed the measured gap by 0.2 eV on average."}, "notes": ["In our tests on 16 gaps under 4 eV, HSE06 with the coupling was 0.2 eV narrower than measured on average, and it can be 1 eV narrower in an ionic crystal."], "caution": "The crystal's structure or ground state is in some doubt; see the notes after the results.", "structure": {"cell": {"a": 4.504, "c": 5.681}, "sites": [["Ca", "1a", 0, 0, 0], ["Ca", "1b", "1/3", "2/3", 0.4868], ["As", "1c", "2/3", "1/3", 0.7154], ["P", "1c", "2/3", "1/3", 0.2746]], "relaxed_in": "r²SCAN+rVV10", "starting_structure": "a calculated one from the Alexandria database"}, "values": {"band_gap_eV": 0.53, "gap_type": "indirect", "valence_top_at": "Γ", "conduction_bottom_at": "A", "least_direct_gap_eV": 1.64, "least_direct_gap_at": "A", "band_gap_with_spin_orbit_eV": 0.47}, "ground_state": {"method": "r²SCAN+rVV10", "program": "dft", "energy_above_hull_meV_per_atom": 38, "band_gap_eV": 0.17, "magnetic_order": "none"}, "notes_on_the_results": {"notes": ["The gap with spin–orbit coupling is HSE06's, less the 0.06 eV that the coupling takes from the gap in r²SCAN on this structure.", "The remaining notes are on the crystal's structure and ground state.", "Another structure of this formula, one from Alexandria in space group P-6m2, lies 21 meV per atom below the crystal."]}, "run_times": {"this_property": ["HSE06 single point with band energies (4 atoms, 144 k-points, bands at 4 k-points): 19 s on 16 vCPUs (AMD EPYC).", "r²SCAN single point, 2 runs (4 atoms): 6 s (100 k-points) and 9 s (448 k-points) on 4 vCPUs (AMD EPYC).", "r²SCAN single point with band energies, 4 runs (4 atoms, 288 k-points): from 8 s (bands at 14 k-points) to 16 s (bands at 132 k-points) on 4 vCPUs (AMD EPYC), summing to 40 s.", "r²SCAN+SOC single point with band energies (4 atoms, 144 k-points, with a search for the band edges over many further k-points): 8 s on 16 vCPUs (AMD EPYC).", "Together these used 11 vCPU-minutes.", "Of these, the runs added for a study of the band edges with spin–orbit coupling (methods run: r²SCAN, r²SCAN+SOC) used 5.8 vCPU-minutes.", "A calculation may also rest on runs that weren't added for it."]}}